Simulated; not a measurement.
{"formula": "Sr2MgMoO6", "space_group": "P2_1/c", "property": "band gap under pressure", "method": {"name": "r²SCAN, from cells of slightly less and more volume with the shape and atoms relaxed, at 0 K", "program": "dft", "known_error": "In our tests of r²SCAN on nine mostly stiff crystals without moments, the gap's dE/d ln V was on average 1.0 eV from the measured one and its dE/dP 7 meV per GPa, though a soft crystal's error per GPa can be many times that."}, "notes": ["The remaining notes are on the crystal's structure and ground state.", "The gap in r²SCAN is typically 20 to 30% too narrow, by our tests."], "caution": "Some of these results are doubtful; see the notes after them.", "values": {"gap_slope_with_pressure_meV_per_GPa": 6.3, "gap_slope_with_log_volume_eV": -0.9, "least_direct_gap_slope_with_log_volume_eV": -0.94, "hydrostatic_bulk_modulus_GPa": 142}, "structure": {"cell": {"a": 5.603, "b": 5.577, "c": 9.662, "beta": 125.38}, "sites": [["Sr", "4e", 0.2519, 0.0085, 0.7498], ["Mg", "2a", 0, 0, 0], ["Mo", "2d", 0.5, 0, 0.5], ["O", "4e", 0.2129, 0.003, 0.2593], ["O", "4e", 0.2712, 0.7288, 0.0239], ["O", "4e", 0.2966, 0.2457, 0.0241]], "relaxed_in": "r²SCAN", "starting_structure": "a calculated one from the Alexandria database"}, "ground_state": {"method": "r²SCAN", "program": "dft", "energy_above_hull_meV_per_atom": 0, "band_gap_eV": 2.58, "magnetic_order": "none"}, "notes_on_the_results": {"notes": ["With 2% less and more volume (steps of 0.02 in ln V), and the shape and atoms relaxed, the pressure changes by +2.98 and −2.71 GPa, which is a bulk modulus of 142 GPa. Each 1% of volume changes a by 0.29%, b by 0.35% and c by 0.33%, and the angles too.", "The r²SCAN gap changes by +19 meV when squeezed and by −17 meV when stretched, so dE/d ln V is −0.90 eV and dE/dP is 6.3 meV per GPa.", "The least direct gap changes by +20 meV when squeezed and by −18 meV when stretched, so its dE/d ln V is −0.94 eV and its dE/dP is 6.6 meV per GPa.", "Its elastic constants didn't settle whether the structure is mechanically stable, and these results are for it with its symmetry kept.", "A slope of under 1 eV in the volume is within the method's error, so even its sign is unsure."]}, "run_times": {"this_property": ["r²SCAN relaxation in a fixed cell, 9 runs (20 atoms, 150 k-points): from 6 s (1 step) to 27 s (6 steps) on 16 vCPUs (AMD EPYC), summing to 2.4 min.", "r²SCAN single point with band energies, 3 runs (20 atoms, 36 k-points): from 7 s (bands at 48 k-points) to 9 s (bands at 60 k-points) on 16 vCPUs (AMD EPYC), summing to 24 s.", "Together these used 45 vCPU-minutes."]}}